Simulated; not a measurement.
{"material": "Fm-3m HfC(100) on P-62m Pd₂Si(0001)", "family": "joints between two conductors", "design": {"substrate": "Pd2Si", "film": "HfC", "fit": 1}, "method": "One abrupt interface between two stoichiometric slabs in vacuum, at 0 K, with the film strained to the substrate. Indices are on the axes of each space group's standard setting. Each crystal was relaxed beforehand in r²SCAN+rVV10 in VASP. The learned potential PET-MAD ranked its faces and endings, and with D3 chose the arrangement, and but for magnetic metals and some other magnets set the film's thinning and inner displacements and each slab's far face, which DFT holds as they are. r²SCAN+rVV10 in our DFT code (PAW, 480 eV, dipole correction) relaxed up to 6 Å on each side of the interface, and the same atoms of each slab alone, for up to three pairs of endings. The values are those of the pair with the highest work of separation less the cost of its two cuts, which is the potential's less what the bare slabs gain in DFT.", "check_against_measurements": {"summary": "The works were compared with published values for 30 pairs. The 6 pairs of solid elements, whose values rest on estimated surface energies, were 0.27 J/m² off (root mean square), but the 24 of a metal on a carbide, nitride or boride, mostly measured as liquid drops and then raised by 28% (the median by which the solid metals' calculated surface energies exceed their liquids' measured surface tensions), were 1.3 J/m² too high on average, and their differences hardly beat predicting none (1.15 against 1.26 J/m²). The work functions of 41 faces, nearly all of elements, were 0.31 eV off, and 0.11 eV too low on average. Works between other compounds, and the distance, are unchecked. About a fifth of the library was added after this comparison: most of its magnets, ordered alloys and semimetals, every crystal of over 24 atoms, and those with Pr, Nd or a noble gas.", "properties": {"work of separation": {"bar": "missed, with an error in a change of 1.18 J/m², against a bar of 0.45 and 1.44 for predicting no change", "least_change_taken_as_resolved": "1.45 J/m²"}, "contact potential": {"bar": "missed, with an error in a change of 0.41 eV, against a bar of 0.30 and 0.82 for predicting no change", "least_change_taken_as_resolved": "0.45 eV"}}}, "warnings": ["Nothing tests how far the two crystals would react in time, or whether this interface could be grown. Other faces, endings or oxygen contents can give very different values."], "caution": "Some of these results are doubtful; see the notes after them.", "substrate": {"formula": "Pd2Si", "space_group": "P-62m", "lattice_lengths_A": [6.466, 6.466, 3.492], "face": "(0001)", "cells_in_the_ending": 1, "outer_planes_before_relaxing": "Pd₃Si, Pd₃Si₂ at 1.7 Å", "on_the_relaxed_bare_face": "each element's outermost atom lies at a depth of 0.0 Å for Si and 0.1 Å for Pd", "bare_work_function_eV": 4.67}, "film": {"formula": "HfC", "space_group": "Fm-3m", "lattice_lengths_A": [4.632, 4.632, 4.632], "face": "(100)", "cells_in_the_ending": 1, "outer_planes_before_relaxing": "HfC, HfC at 2.3 Å", "on_the_relaxed_bare_face": "each element's outermost atom lies at a depth of 0.0 Å for C and 0.1 Å for Hf", "note": "The lattice lengths are the unstrained crystal's, and the bare levels the strained film's.", "bare_work_function_eV": 4.24}, "fit": "10 cells of HfC(100) on 3 of Pd₂Si(0001), with [01-1] along [11-20], in 108.6 Å² and 208 atoms; the film is strained by +2.6% and −1.3% in the plane and −0.1% along its normal", "values": {"work_of_separation_J_per_m2": 2.77, "shortest_distance_across_A": 1.88, "contact_potential_eV": -0.43}, "standard_errors": {}, "definitions": {"work_of_separation_J_per_m2": "The energy to part the interface into two relaxed slabs, with the film still strained.", "shortest_distance_across_A": "The shortest distance between an atom of the substrate and one of the film.", "contact_potential_eV": "The film's work function less the substrate's, on the bare faces that join."}, "search": ["the learned potential PET-MAD, with D3's dispersion, relaxed 32 placings of 2 pairs of endings, and has a work of separation of 2.82 J/m² for this one", "Pd₂Si ends, before relaxing and in one cell of its face, in Pd₃Si, Pd₃Si₂ at 1.7 Å", "HfC ends, before relaxing and in one cell of its face, in HfC, HfC at 2.3 Å"], "other_endings": ["in the same DFT with Pd₂Si ending in Pd₃Si₂, Pd₃Si at 1.7 Å, which ranks 0.25 J/m² behind: contact potential −0.30 eV and work of separation 2.53 J/m², with a bare work function of 4.54 eV for Pd₂Si and C–Si nearest across (its joined cell's furthest atom, of Si, moved 0.70 Å)"], "bonding": "shortest distance across 1.88 Å (C–Si, the film's atom first); contacts within 1.17 times their covalent radii and 0.7 Å of both atoms' shortest: C–Si 2.8 per nm² at 1.88–2.13 Å, C–Pd 6.4 per nm² at 2.08–2.12 Å, Hf–Si 1.8 per nm² at 2.65 Å, Hf–Pd 1.8 per nm² at 2.68 Å", "structure": {"cell_A": [[6.466, 0.0, 0.0], [-3.233, 16.798, 0.0], [0.0, 0.0, 38.4]], "symbols": "Pd Pd Pd Si Si Pd Pd Pd Si Pd Pd Pd Si Si Pd Pd Pd Si Pd Pd Pd Si Si Pd Pd Pd Si Pd Pd Pd Si Si Pd Pd Pd Si Pd Pd Pd Si Si Pd Pd Pd Si Pd Pd Pd Si Si Pd Pd Pd Si Pd Pd Pd Si Si Pd Pd Pd Si Pd Pd Pd Si Si Pd Pd Pd Si Pd Pd Pd Si Si Pd Pd Pd Si Pd Pd Pd Si Si Pd Pd Pd Si Pd Pd Pd Si Si Pd Pd Pd Si Pd Pd Pd Si Si Pd Pd Pd Si Hf C Hf C Hf C Hf C Hf C Hf C Hf C Hf C Hf C Hf C Hf C Hf C Hf C Hf C Hf C Hf C Hf C Hf C Hf C Hf C Hf C Hf C Hf C Hf C Hf C Hf C Hf C Hf C Hf C Hf C Hf C Hf C Hf C Hf C Hf C Hf C Hf C Hf C Hf C Hf C Hf C Hf C Hf C Hf C Hf C Hf C Hf C Hf C Hf C Hf C", "substrate_atoms": 108, "positions_from_the_learned_potential_A": [[4.12, 4.06, 7.46], [1.45, 16.79, 7.46], [0.89, 1.54, 7.46], [-0.0, 3.73, 7.75], [3.23, 1.87, 7.73], [5.2, 2.17, 9.19], [2.51, 0.01, 9.19], [1.98, 3.42, 9.19], [3.23, 16.8, 9.08], [4.09, 4.12, 10.9], [1.53, 16.8, 10.9], [0.85, 1.48, 10.9], [0.0, 3.73, 10.97], [3.23, 1.87, 10.98], [5.19, 2.2, 12.64], [2.54, 0.0, 12.64], [1.96, 3.4, 12.64], [0.0, 0.0, 12.64], [4.09, 4.12, 14.39], [4.75, 0.0, 14.39], [0.86, 1.48, 14.39], [-0.0, 3.73, 14.39], [3.23, 1.87, 14.39], [5.28, 2.31, 16.17], [-0.66, 16.79, 16.07], [1.91, 3.47, 16.15], [6.41, 0.06, 16.11], [4.05, 4.1, 18.06], [4.72, 0.13, 17.91], [0.94, 1.41, 17.82], [0.04, 3.73, 17.97], [3.25, 1.91, 17.52], [5.77, 2.22, 19.76], [-0.74, 16.14, 19.71], [2.73, 2.29, 19.79], [3.2, 16.56, 19.66], [0.89, 9.66, 7.46], [1.45, 5.6, 7.46], [4.12, 7.14, 7.46], [3.23, 9.33, 7.75], [-0.0, 7.47, 7.73], [1.97, 7.77, 9.19], [-0.72, 5.61, 9.19], [-1.25, 9.02, 9.19], [3.23, 5.6, 9.08], [0.85, 9.72, 10.9], [1.53, 5.6, 10.9], [4.08, 7.08, 10.9], [3.23, 9.33, 10.97], [-0.0, 7.47, 10.98], [1.96, 7.8, 12.64], [-0.69, 5.6, 12.64], [-1.27, 9.0, 12.64], [3.23, 5.6, 12.64], [0.86, 9.72, 14.39], [1.52, 5.6, 14.39], [4.09, 7.08, 14.39], [3.23, 9.33, 14.39], [-0.0, 7.47, 14.39], [1.91, 7.72, 16.15], [-0.69, 5.6, 16.26], [-1.19, 8.89, 16.17], [3.27, 5.6, 16.22], [0.94, 9.78, 17.82], [1.55, 5.6, 18.01], [4.05, 7.1, 18.07], [3.25, 9.28, 17.52], [0.04, 7.47, 17.98], [2.73, 8.92, 19.79], [-0.68, 5.6, 19.69], [-0.7, 8.98, 19.76], [3.08, 5.59, 19.81], [-2.34, 15.26, 7.46], [-1.78, 11.19, 7.46], [0.89, 12.74, 7.46], [-0.0, 14.93, 7.75], [3.23, 13.07, 7.73], [-1.27, 13.37, 9.19], [2.51, 11.21, 9.19], [1.98, 14.62, 9.19], [-0.0, 11.2, 9.08], [-2.38, 15.32, 10.9], [-1.71, 11.2, 10.9], [0.85, 12.68, 10.9], [0.0, 14.93, 10.97], [3.23, 13.07, 10.98], [-1.27, 13.4, 12.64], [2.54, 11.2, 12.64], [1.96, 14.6, 12.64], [-0.0, 11.2, 12.64], [-2.38, 15.32, 14.39], [-1.71, 11.2, 14.39], [0.86, 12.68, 14.39], [-0.0, 14.93, 14.39], [3.23, 13.07, 14.39], [-1.32, 13.35, 16.08], [2.58, 11.2, 16.07], [1.91, 14.65, 16.08], [-0.06, 11.14, 16.11], [-2.4, 15.33, 17.69], [-1.74, 11.07, 17.92], [0.84, 12.66, 17.68], [0.0, 14.94, 17.7], [3.23, 13.05, 17.71], [-1.31, 13.39, 19.33], [2.49, 11.87, 19.72], [1.91, 14.61, 19.33], [-0.03, 11.44, 19.66], [1.04, 10.64, 30.87], [2.66, 12.31, 30.94], [2.66, 12.32, 28.62], [1.04, 10.64, 28.67], [1.05, 10.64, 26.34], [2.66, 12.32, 26.34], [2.66, 12.32, 24.03], [1.03, 10.64, 24.06], [1.08, 10.54, 21.88], [2.65, 12.28, 21.78], [4.28, 10.64, 30.87], [-0.57, 12.31, 30.94], [-0.57, 12.32, 28.62], [4.28, 10.64, 28.67], [4.28, 10.64, 26.34], [-0.57, 12.32, 26.34], [-0.58, 12.31, 24.07], [4.29, 10.65, 24.01], [4.27, 10.62, 21.78], [-0.56, 12.28, 21.5], [1.04, 14.0, 30.87], [2.66, 15.67, 30.94], [2.66, 15.68, 28.62], [1.04, 14.0, 28.67], [1.05, 14.0, 26.34], [2.66, 15.68, 26.34], [2.65, 15.69, 24.07], [1.03, 13.99, 23.99], [0.99, 13.96, 21.76], [2.67, 15.72, 21.5], [-2.19, 14.0, 30.87], [-0.57, 15.67, 30.94], [-0.57, 15.68, 28.62], [-2.19, 14.0, 28.67], [-2.19, 14.0, 26.34], [-0.57, 15.68, 26.34], [-0.57, 15.68, 24.03], [-2.2, 14.0, 23.99], [-2.24, 14.03, 21.76], [-0.58, 15.71, 21.78], [4.28, 0.56, 30.87], [5.89, 2.24, 30.94], [5.9, 2.24, 28.62], [4.28, 0.56, 28.67], [4.28, 0.56, 26.34], [5.89, 2.24, 26.34], [5.89, 2.24, 24.07], [4.29, 0.54, 24.01], [4.27, 0.58, 21.78], [5.89, 2.27, 21.84], [1.04, 0.56, 30.87], [2.66, 2.24, 30.94], [2.66, 2.24, 28.62], [1.04, 0.56, 28.67], [1.05, 0.56, 26.34], [2.66, 2.24, 26.34], [2.67, 2.26, 24.07], [1.03, 0.56, 24.06], [1.08, 0.66, 21.88], [2.66, 2.27, 21.87], [4.28, 3.92, 30.87], [-0.57, 5.59, 30.94], [-0.57, 5.6, 28.62], [4.28, 3.92, 28.67], [4.28, 3.92, 26.34], [-0.57, 5.6, 26.34], [-0.56, 5.6, 24.05], [4.28, 3.93, 24.03], [4.3, 3.89, 21.81], [-0.55, 5.6, 21.8], [1.04, 3.92, 30.87], [2.66, 5.59, 30.94], [2.66, 5.6, 28.62], [1.04, 3.92, 28.67], [1.05, 3.92, 26.34], [2.66, 5.6, 26.34], [2.67, 5.6, 24.06], [1.05, 3.93, 24.01], [1.03, 3.92, 21.77], [2.69, 5.6, 21.63], [4.28, 7.28, 30.87], [-0.57, 8.95, 30.94], [-0.57, 8.96, 28.62], [4.28, 7.28, 28.67], [4.28, 7.28, 26.34], [-0.57, 8.96, 26.34], [-0.58, 8.95, 24.07], [4.28, 7.26, 24.03], [4.3, 7.31, 21.81], [-0.58, 8.92, 21.84], [1.04, 7.28, 30.87], [2.66, 8.95, 30.94], [2.66, 8.96, 28.62], [1.04, 7.28, 28.67], [1.05, 7.28, 26.34], [2.66, 8.96, 26.34], [2.67, 8.94, 24.07], [1.05, 7.26, 24.01], [1.03, 7.28, 21.77], [2.66, 8.92, 21.87]], "relaxed_positions_A": [[4.12, 4.06, 7.46], [1.45, 16.79, 7.46], [0.89, 1.54, 7.46], [-0.0, 3.73, 7.75], [3.23, 1.87, 7.73], [5.2, 2.17, 9.19], [2.51, 0.01, 9.19], [1.98, 3.42, 9.19], [3.23, 16.8, 9.08], [4.09, 4.12, 10.9], [1.53, 16.8, 10.9], [0.85, 1.48, 10.9], [0.0, 3.73, 10.97], [3.23, 1.87, 10.98], [5.19, 2.2, 12.64], [2.54, 0.0, 12.64], [1.96, 3.4, 12.64], [0.0, 0.0, 12.64], [4.09, 4.12, 14.39], [4.75, 0.0, 14.39], [0.86, 1.48, 14.39], [0.0, 3.73, 14.39], [3.23, 1.87, 14.39], [5.27, 2.29, 16.15], [-0.67, 16.8, 16.07], [1.86, 3.5, 16.16], [6.42, 0.05, 16.13], [4.03, 4.12, 18.04], [4.73, 0.15, 17.93], [0.93, 1.45, 17.83], [-0.02, 3.75, 18.02], [3.24, 1.93, 17.5], [5.78, 2.21, 19.81], [-0.76, 16.07, 19.78], [2.79, 2.24, 19.79], [3.22, 16.53, 19.69], [0.89, 9.66, 7.46], [1.45, 5.6, 7.46], [4.12, 7.14, 7.46], [3.23, 9.33, 7.75], [-0.0, 7.47, 7.73], [1.97, 7.77, 9.19], [-0.72, 5.61, 9.19], [-1.25, 9.02, 9.19], [3.23, 5.6, 9.08], [0.85, 9.72, 10.9], [1.53, 5.6, 10.9], [4.08, 7.08, 10.9], [3.23, 9.33, 10.97], [-0.0, 7.47, 10.98], [1.96, 7.8, 12.64], [-0.69, 5.6, 12.64], [-1.27, 9.0, 12.64], [3.23, 5.6, 12.64], [0.86, 9.72, 14.39], [1.52, 5.6, 14.39], [4.09, 7.08, 14.39], [3.23, 9.33, 14.39], [0.0, 7.47, 14.39], [1.86, 7.7, 16.16], [-0.69, 5.6, 16.25], [-1.19, 8.9, 16.15], [3.24, 5.6, 16.22], [0.93, 9.75, 17.83], [1.53, 5.6, 18.09], [4.02, 7.08, 18.03], [3.24, 9.27, 17.5], [-0.02, 7.45, 18.02], [2.79, 8.96, 19.79], [-0.75, 5.6, 19.73], [-0.69, 8.99, 19.81], [3.12, 5.6, 19.86], [-2.34, 15.26, 7.46], [-1.78, 11.19, 7.46], [0.89, 12.74, 7.46], [-0.0, 14.93, 7.75], [3.23, 13.07, 7.73], [-1.27, 13.37, 9.19], [2.51, 11.21, 9.19], [1.98, 14.62, 9.19], [-0.0, 11.2, 9.08], [-2.38, 15.32, 10.9], [-1.71, 11.2, 10.9], [0.85, 12.68, 10.9], [0.0, 14.93, 10.97], [3.23, 13.07, 10.98], [-1.27, 13.4, 12.64], [2.54, 11.2, 12.64], [1.96, 14.6, 12.64], [0.0, 11.2, 12.64], [-2.38, 15.32, 14.39], [-1.71, 11.2, 14.39], [0.86, 12.68, 14.39], [0.0, 14.93, 14.39], [3.23, 13.07, 14.39], [-1.33, 13.34, 16.09], [2.56, 11.2, 16.07], [1.91, 14.65, 16.09], [-0.05, 11.15, 16.13], [-2.42, 15.33, 17.72], [-1.74, 11.05, 17.93], [0.81, 12.66, 17.72], [-0.02, 14.96, 17.73], [3.21, 13.04, 17.73], [-1.39, 13.37, 19.34], [2.47, 11.93, 19.78], [1.85, 14.63, 19.34], [-0.02, 11.47, 19.69], [1.06, 10.64, 30.91], [2.67, 12.31, 30.99], [2.67, 12.32, 28.66], [1.06, 10.64, 28.72], [1.06, 10.64, 26.39], [2.67, 12.32, 26.39], [2.68, 12.33, 24.08], [1.05, 10.63, 24.1], [1.08, 10.53, 21.91], [2.68, 12.28, 21.85], [4.29, 10.64, 30.91], [-0.56, 12.31, 30.99], [-0.56, 12.32, 28.66], [4.29, 10.64, 28.72], [4.29, 10.64, 26.39], [-0.56, 12.32, 26.39], [-0.56, 12.31, 24.1], [4.3, 10.65, 24.07], [4.27, 10.63, 21.82], [-0.55, 12.27, 21.59], [1.06, 14.0, 30.91], [2.67, 15.67, 30.99], [2.67, 15.68, 28.66], [1.06, 14.0, 28.72], [1.06, 14.0, 26.39], [2.67, 15.68, 26.39], [2.67, 15.69, 24.1], [1.04, 13.99, 24.04], [1.0, 13.94, 21.78], [2.68, 15.73, 21.59], [-2.18, 14.0, 30.91], [-0.56, 15.67, 30.99], [-0.56, 15.68, 28.66], [-2.18, 14.0, 28.72], [-2.18, 14.0, 26.39], [-0.56, 15.68, 26.39], [-0.56, 15.67, 24.08], [-2.19, 14.0, 24.04], [-2.24, 14.06, 21.79], [-0.56, 15.71, 21.85], [4.29, 0.56, 30.91], [5.9, 2.24, 30.99], [5.91, 2.24, 28.66], [4.29, 0.56, 28.72], [4.29, 0.56, 26.39], [5.91, 2.24, 26.39], [5.9, 2.25, 24.11], [4.3, 0.55, 24.07], [4.27, 0.57, 21.82], [5.9, 2.27, 21.89], [1.06, 0.56, 30.91], [2.67, 2.24, 30.99], [2.67, 2.24, 28.66], [1.06, 0.56, 28.72], [1.06, 0.56, 26.39], [2.67, 2.24, 26.39], [2.68, 2.26, 24.11], [1.05, 0.57, 24.1], [1.08, 0.67, 21.91], [2.67, 2.28, 21.89], [4.29, 3.92, 30.91], [-0.56, 5.6, 30.99], [-0.56, 5.6, 28.66], [4.29, 3.92, 28.72], [4.29, 3.92, 26.39], [-0.56, 5.6, 26.39], [-0.55, 5.6, 24.08], [4.29, 3.93, 24.08], [4.31, 3.9, 21.85], [-0.53, 5.6, 21.84], [1.06, 3.92, 30.91], [2.67, 5.6, 30.99], [2.67, 5.6, 28.66], [1.06, 3.92, 28.72], [1.06, 3.92, 26.39], [2.67, 5.6, 26.39], [2.68, 5.6, 24.1], [1.06, 3.94, 24.06], [1.05, 3.93, 21.79], [2.69, 5.6, 21.69], [4.29, 7.28, 30.91], [-0.56, 8.96, 30.99], [-0.56, 8.96, 28.66], [4.29, 7.28, 28.72], [4.29, 7.28, 26.39], [-0.56, 8.96, 26.39], [-0.56, 8.95, 24.11], [4.29, 7.27, 24.08], [4.31, 7.3, 21.85], [-0.57, 8.93, 21.89], [1.06, 7.28, 30.91], [2.67, 8.96, 30.99], [2.67, 8.96, 28.66], [1.06, 7.28, 28.72], [1.06, 7.28, 26.39], [2.67, 8.96, 26.39], [2.68, 8.94, 24.11], [1.06, 7.26, 24.06], [1.05, 7.27, 21.79], [2.67, 8.92, 21.89]], "largest_force_eV_per_A": 0.037}, "notes_on_the_results": {"warnings": ["The joined cell has rearranged, moving an atom of Pd in Pd₂Si by 1.4 Å, and another search could end elsewhere."]}, "run_times": ["structure search with the learned potential PET-MAD and D3 (208 atoms): 421 s on 16 vCPUs (AMD EPYC).", "r²SCAN+rVV10 relaxation of a slab in our DFT code, 5 runs (100 to 208 atoms): 114 to 1,668 s each on 16 vCPUs (AMD EPYC).", "r²SCAN+rVV10 single point of a slab in our DFT code, 5 runs (100 to 208 atoms): 55 to 799 s each on 16 vCPUs (AMD EPYC)."]}